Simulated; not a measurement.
{"material": "amorphous Be₀.₅Lu₀.₅O₁.₀₇N₀.₁₂ on GaN", "family": "amorphous insulators on GaN and silicon carbide", "design": {"channel": "GaN", "host": "Lu", "guest": "Be", "share": 0.5, "nitrogen": 0.1}, "what": "one cell of amorphous Be₀.₅Lu₀.₅O₁.₀₇N₀.₁₂", "formula": "Be27Lu27N7O57", "method": "Quenched from the melt with the learned potential PET-MAD, which also gave the vibrations, and relaxed with its cell in r²SCAN (our DFT code). The gap with vibrations is from one snapshot, so its difference from the gap at rest is noisy. A gap is at Γ. It passes over one filled level for every 20 anions, and up to as many empty ones that are spread over fewer than ten atoms. The optical permittivity is from r²SCAN in VASP.", "check_against_measurements": {"summary": "Barriers for holes were compared with 18 photoemission values from three groups, mostly of simple oxides on GaN. A change of insulator within one group's values was 0.63 eV off, against 1.03 eV for predicting no change, but among the metal oxides alone it was hardly better than predicting no change. Barriers for electrons failed the same check (1.6 eV off, no better than no change), and oxynitrides, the interface's own dipole and the other properties are unchecked.", "properties": {"barrier for holes": {"bar": "missed, with an error in a change of 0.63 eV, where 0.5 was allowed and predicting no change gives 1.03", "least_change_taken_as_resolved": "0.65 eV"}}, "failed": {"barrier for electrons": "an error in a change of 1.63 eV, against a bar of 0.50 and 1.60 for predicting no change"}}, "known_limit": "Against 12 measured cases on GaN and SiC, ten of this method's conduction edges were within about 0.8 eV, as often high as low. MgO's was about 3 eV too low, and that of an oxide of Al and Ti 1.5 eV too high. So a change in the barrier for electrons between insulators was no better than predicting none.", "caveats": ["By our own rule, a cell is partly crystallised if its cations' strongest Bragg peak is over half a perfect crystal's. Glassy ones have 0.15 to 0.4 of it, and some lie between.", "The hybrid's gaps of these glasses can miss those of real films by about 2 eV either way. Silica's is 9.9 eV against a measured 8.9 (Afanas'ev and Stesmans, 2000), and MgO's barriers on GaN are 2.3 eV for holes and 0.1 for electrons, against a measured 1.2 and 2.8 (Supardan and colleagues, 2019)."], "quench_ps": 15.0, "partly_crystallised": false, "density_g_cm3": 7.349, "optical_permittivity_zz": 3.605, "gap_ev": {"r2scan": 3.603, "hse06": 4.547, "dielectric_dependent_pbe0": 5.512, "dielectric_dependent_pbe0_with_vibrations": 5.109}, "cations": {"Be": {"anions_around": 3.63, "median_bond_angstrom": 1.635}, "Lu": {"anions_around": 6.407, "median_bond_angstrom": 2.26}}, "largest_force_left_ev_angstrom": 0.037, "structure_from_learned_potential": {"lattice_angstrom": [[11.051, 0.0, 0.0], [0.0, 11.051, 0.0], [0.0, 0.0, 11.051]], "sites_fractional": [["O", 0.3105, 0.152, 0.3537], ["O", 0.0931, 0.1429, 0.8458], ["Lu", 0.5693, 0.0688, 0.621], ["O", 0.1194, 0.3785, 0.9188], ["Be", 0.1199, 0.8052, 0.2221], ["Be", 0.4791, 0.3188, 0.2097], ["Be", 0.3487, 0.7629, 0.0085], ["Be", 0.6669, 0.878, 0.1801], ["O", 0.1953, 0.5362, 0.7453], ["Lu", 0.4465, 0.3821, 0.7533], ["O", 0.8347, 0.6193, 0.079], ["Be", 0.3075, 0.6138, 0.8047], ["Lu", 0.2881, 0.7732, 0.5087], ["O", 0.565, 0.5859, 0.9812], ["Be", 0.1409, 0.2021, 0.7198], ["Lu", 0.1015, 0.9776, 0.0312], ["Be", 0.0397, 0.223, 0.4639], ["O", 0.9101, 1.0, 0.7163], ["O", 0.9868, 0.513, 0.4135], ["Be", 0.891, 0.2962, 0.6494], ["O", 0.6584, 0.6943, 0.7956], ["Be", 0.5217, 0.2724, 0.0291], ["Lu", 0.7208, 0.4558, 0.0256], ["Be", 0.5783, 0.5737, 0.8401], ["O", 0.9843, 0.5976, 0.638], ["O", 0.5788, 0.8569, 0.296], ["Be", 0.7744, 0.7359, 0.12], ["Lu", 0.2696, 0.973, 0.7598], ["O", 0.0349, 0.9352, 0.2062], ["O", 0.4062, 0.7237, 0.1493], ["O", 0.0348, 0.0963, 0.4063], ["O", 0.011, 0.7311, 0.2842], ["O", 0.2866, 0.754, 0.7226], ["Be", 0.122, 0.4464, 0.0443], ["O", 0.3479, 0.0786, 0.8951], ["O", 0.0982, 0.9076, 0.8326], ["O", 0.4257, 0.9449, 0.6399], ["O", 0.3683, 0.9709, 0.1892], ["O", 0.1496, 0.3113, 0.4499], ["Be", 0.5562, 0.7299, 0.9912], ["Lu", 0.0323, 0.9804, 0.5674], ["Lu", 0.4168, 0.519, 0.0922], ["Lu", 0.4307, 0.5327, 0.4281], ["Lu", 0.5286, 0.0648, 0.2794], ["N", 0.1939, 0.1357, 0.1242], ["O", 0.5685, 0.3852, 0.1235], ["O", 0.4291, 0.3782, 0.5497], ["O", 0.7963, 0.7584, 0.612], ["Lu", 0.183, 0.0247, 0.2987], ["N", 0.1994, 0.8056, 0.0872], ["Lu", 0.6577, 0.7886, 0.4607], ["Be", 0.7059, 0.3399, 0.7263], ["Lu", 0.2201, 0.3055, 0.2469], ["O", 0.7927, 0.41, 0.6277], ["O", 0.6373, 0.7572, 0.1033], ["O", 0.0409, 0.3809, 0.1644], ["O", 0.4851, 0.7149, 0.524], ["O", 0.2885, 0.6375, 0.9496], ["Lu", 0.3088, 0.2148, 0.527], ["Be", 0.5396, 0.3212, 0.4758], ["O", 0.4454, 0.577, 0.7705], ["Lu", 0.9387, 0.7042, 0.477], ["O", 0.8469, 0.2809, 0.0539], ["Be", 0.3371, 0.099, 0.1411], ["O", 0.4299, 0.3464, 0.9397], ["O", 0.6197, 0.4255, 0.4171], ["O", 0.2537, 0.5916, 0.4727], ["O", 0.2522, 0.4198, 0.0942], ["O", 0.9008, 0.8931, 0.414], ["Lu", 0.2637, 0.2449, 0.9583], ["O", 0.822, 0.4222, 0.2354], ["N", 0.4605, 0.8215, 0.9238], ["N", 0.4479, 0.1935, 0.1406], ["Be", 0.6619, 0.1792, 0.8252], ["Be", 0.9071, 0.3396, 0.162], ["O", 0.8819, 0.4795, 0.8989], ["O", 0.5819, 0.2464, 0.7168], ["Be", 0.6539, 0.5479, 0.3435], ["O", 0.2596, 0.3002, 0.7417], ["O", 0.2353, 0.8343, 0.3259], ["N", 0.1842, 0.0905, 0.6223], ["O", 0.6513, 0.4503, 0.8114], ["Lu", 0.1175, 0.4787, 0.5558], ["Be", 0.1744, 0.676, 0.0274], ["Be", 0.931, 0.6038, 0.9629], ["Lu", 0.0904, 0.717, 0.7527], ["Be", 0.5341, 0.7355, 0.2166], ["Be", 0.0028, 0.0231, 0.8319], ["Be", 0.93, 0.8589, 0.2702], ["O", 0.9217, 0.0312, 0.9567], ["O", 0.3928, 0.4027, 0.2843], ["O", 0.5488, 0.6108, 0.2857], ["Lu", 0.7743, 0.1013, 0.0727], ["Be", 0.8031, 0.0832, 0.7571], ["O", 0.8111, 0.851, 0.1899], ["O", 0.9026, 0.2447, 0.506], ["Be", 0.3156, 0.8338, 0.1917], ["O", 0.0985, 0.8041, 0.5698], ["N", 0.8074, 0.227, 0.7643], ["Lu", 0.789, 0.8447, 0.783], ["Lu", 0.8254, 0.0729, 0.4103], ["O", 0.0369, 0.3275, 0.6947], ["Be", 0.1579, 0.404, 0.7861], ["Lu", 0.8195, 0.4138, 0.4331], ["O", 0.0651, 0.5862, 0.0369], ["O", 0.622, 0.9918, 0.111], ["Lu", 0.9669, 0.5588, 0.2188], ["Lu", 0.952, 0.2845, 0.8906], ["O", 0.9186, 0.7101, 0.8583], ["O", 0.737, 0.1307, 0.2628], ["Lu", 0.8143, 0.5723, 0.7368], ["Lu", 0.4842, 0.771, 0.7312], ["Lu", 0.5174, 0.0081, 0.9521], ["O", 0.7624, 0.6202, 0.3984], ["O", 0.5273, 0.1834, 0.4619], ["O", 0.6826, 0.9807, 0.5014], ["O", 0.6275, 0.1956, 0.9619], ["N", 0.6712, 0.0167, 0.7953]]}, "structure_after_r2scan": {"lattice_angstrom": [[11.05, -0.092, 0.055], [-0.092, 11.079, -0.025], [0.055, -0.025, 11.033]], "sites_fractional": [["O", 0.308, 0.1531, 0.355], ["O", 0.086, 0.1455, 0.8486], ["Lu", 0.5685, 0.068, 0.6179], ["O", 0.1208, 0.3797, 0.9201], ["Be", 0.1197, 0.8052, 0.2218], ["Be", 0.4783, 0.3188, 0.2107], ["Be", 0.3488, 0.761, 0.0101], ["Be", 0.6675, 0.8777, 0.1788], ["O", 0.196, 0.5366, 0.7454], ["Lu", 0.4484, 0.3822, 0.7549], ["O", 0.8334, 0.619, 0.0803], ["Be", 0.3082, 0.6152, 0.8052], ["Lu", 0.292, 0.7746, 0.5092], ["O", 0.5646, 0.5845, 0.9817], ["Be", 0.1409, 0.2018, 0.7229], ["Lu", 0.1011, 0.9747, 0.0303], ["Be", 0.0378, 0.2243, 0.4631], ["O", 0.9093, 0.0039, 0.7154], ["O", 0.9859, 0.5142, 0.4141], ["Be", 0.8896, 0.2969, 0.6461], ["O", 0.6592, 0.6962, 0.8012], ["Be", 0.5206, 0.2716, 0.0292], ["Lu", 0.7199, 0.4561, 0.0263], ["Be", 0.5778, 0.5744, 0.8406], ["O", 0.9847, 0.5994, 0.6391], ["O", 0.5782, 0.8567, 0.2951], ["Be", 0.7729, 0.7343, 0.1211], ["Lu", 0.2711, 0.97, 0.7575], ["O", 0.0352, 0.933, 0.2066], ["O", 0.4051, 0.7227, 0.1521], ["O", 0.0363, 0.0962, 0.4093], ["O", 0.0113, 0.7305, 0.2849], ["O", 0.289, 0.7533, 0.7249], ["Be", 0.1218, 0.4462, 0.0466], ["O", 0.3445, 0.0763, 0.8938], ["O", 0.0964, 0.9086, 0.8281], ["O", 0.4254, 0.9405, 0.6339], ["O", 0.3697, 0.9709, 0.1905], ["O", 0.148, 0.313, 0.4491], ["Be", 0.5587, 0.7288, 0.9882], ["Lu", 0.0345, 0.9795, 0.5703], ["Lu", 0.4171, 0.5194, 0.0967], ["Lu", 0.4324, 0.5328, 0.4308], ["Lu", 0.5327, 0.0644, 0.2776], ["N", 0.1948, 0.1335, 0.1255], ["O", 0.5673, 0.3859, 0.1238], ["O", 0.4305, 0.3784, 0.5509], ["O", 0.7987, 0.7607, 0.6164], ["Lu", 0.1836, 0.0223, 0.3003], ["N", 0.2008, 0.8048, 0.0874], ["Lu", 0.6628, 0.7895, 0.4571], ["Be", 0.7047, 0.341, 0.7245], ["Lu", 0.2176, 0.3042, 0.2475], ["O", 0.7941, 0.411, 0.6268], ["O", 0.6375, 0.7576, 0.101], ["O", 0.0392, 0.3795, 0.1669], ["O", 0.4898, 0.7141, 0.5236], ["O", 0.2884, 0.6368, 0.951], ["Lu", 0.3057, 0.2186, 0.5268], ["Be", 0.5392, 0.3223, 0.4747], ["O", 0.4462, 0.5774, 0.7709], ["Lu", 0.9401, 0.7046, 0.4788], ["O", 0.8482, 0.2822, 0.0502], ["Be", 0.3384, 0.0987, 0.1438], ["O", 0.4288, 0.3432, 0.9406], ["O", 0.6197, 0.4273, 0.417], ["O", 0.2563, 0.5921, 0.4769], ["O", 0.2507, 0.4211, 0.0974], ["O", 0.9005, 0.8914, 0.4152], ["Lu", 0.261, 0.2427, 0.959], ["O", 0.8185, 0.4223, 0.2325], ["N", 0.4617, 0.8207, 0.9248], ["N", 0.45, 0.1922, 0.1423], ["Be", 0.6599, 0.1791, 0.8223], ["Be", 0.9046, 0.3391, 0.1614], ["O", 0.8804, 0.4825, 0.8971], ["O", 0.5805, 0.2456, 0.7146], ["Be", 0.6555, 0.5483, 0.3425], ["O", 0.258, 0.3011, 0.7433], ["O", 0.2356, 0.8336, 0.3267], ["N", 0.1862, 0.0914, 0.6261], ["O", 0.6494, 0.4518, 0.808], ["Lu", 0.1157, 0.4791, 0.5568], ["Be", 0.1748, 0.6739, 0.0287], ["Be", 0.93, 0.6051, 0.9636], ["Lu", 0.0919, 0.716, 0.7538], ["Be", 0.5338, 0.7353, 0.2163], ["Be", 0.0006, 0.0231, 0.8325], ["Be", 0.9296, 0.8562, 0.272], ["O", 0.9164, 0.016, 0.9558], ["O", 0.3917, 0.4025, 0.2855], ["O", 0.551, 0.6102, 0.2839], ["Lu", 0.7742, 0.1029, 0.0655], ["Be", 0.8009, 0.0848, 0.7527], ["O", 0.8096, 0.8463, 0.1951], ["O", 0.9007, 0.2461, 0.502], ["Be", 0.3165, 0.8338, 0.1928], ["O", 0.1027, 0.8054, 0.5714], ["N", 0.8043, 0.228, 0.7613], ["Lu", 0.7922, 0.8488, 0.791], ["Lu", 0.8283, 0.0721, 0.407], ["O", 0.0352, 0.3273, 0.6908], ["Be", 0.1639, 0.4059, 0.7885], ["Lu", 0.8182, 0.4134, 0.4316], ["O", 0.0644, 0.5846, 0.0381], ["O", 0.624, 0.9902, 0.1084], ["Lu", 0.9654, 0.5587, 0.2184], ["Lu", 0.9502, 0.2938, 0.8843], ["O", 0.9198, 0.7111, 0.861], ["O", 0.7426, 0.1288, 0.2586], ["Lu", 0.8124, 0.5759, 0.7366], ["Lu", 0.4875, 0.7708, 0.7309], ["Lu", 0.5143, 0.0083, 0.9532], ["O", 0.7643, 0.6209, 0.3979], ["O", 0.529, 0.1847, 0.4596], ["O", 0.6814, 0.9828, 0.4962], ["O", 0.6269, 0.1967, 0.9599], ["N", 0.6689, 0.0176, 0.7932]]}, "run_times": ["r²SCAN and HSE06 on the channel's crystal in our DFT code (4 atoms): 11 s on 16 vCPUs (Intel Xeon).", "melt, quench and vibrations of the glass with PET-MAD, 6 runs (118 atoms): 2,245 to 2,839 s each on 4 vCPUs (AMD EPYC).", "r²SCAN relaxation of the glass in our DFT code, 6 runs (118 atoms): 145 to 430 s each on 16 vCPUs (AMD EPYC, Intel Xeon).", "levels of the glass in our DFT code, once with HSE06 and twice with dielectric-dependent PBE0, 6 runs (118 atoms): 361 to 1,123 s each on 16 vCPUs (AMD EPYC, Intel Xeon).", "melt and quench of the insulator on the channel with PET-MAD, 10 runs (299 atoms): 792 to 2,206 s each on 16 vCPUs (AMD EPYC, Intel Xeon).", "r²SCAN relaxation of the stack in our DFT code, 10 runs (389 atoms): 479 to 1,383 s each on 16 vCPUs (AMD EPYC, Intel Xeon)."]}